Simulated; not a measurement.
{"formula": "Ca2Mo3O8", "space_group": "P-1", "property": "dielectric response", "method": {"name": "r²SCAN+U (U = 2.7 eV on Mo) finite displacements for the vibrations and the Born charges, by forces and Berry phases, and HSE06 perturbation theory for the electronic permittivity, at 0 K, in its magnetic order", "program": "dft", "known_error": "In our tests of this method on magnetic insulators in which HSE06 gave a value, most of them with a U, the electronic permittivity was typically 5% from the measured one (12 crystals, whose mean errors reached 10%), and the static one typically 7% (15, many measured at room temperature, whose mean errors reached 21%), but no tested crystal had a moment on a 4d or 5d metal."}, "notes": ["Perturbation theory here doesn't take r²SCAN with spin, so the electronic permittivity is HSE06's, on the same structure.", "The indices and the reflectance, at normal incidence, hold well below the gap and above the vibrations, and the polarisability is by Clausius and Mossotti's relation. A single permittivity is a mean over directions, and the single index and the reflectance follow from the mean electronic permittivity. The principal indices are listed lowest first, and the birefringence is their spread.", "Tensors have x along a and y in the plane of a and b, and a Born tensor is that of the atom at its site's listed position, with a row for each direction of the field. An element's sites are numbered in the structure's order.", "The listed frequencies are harmonic, at Γ and transverse, with each degenerate set given once. Stability away from Γ wasn't calculated.", "The remaining notes are on the crystal's structure and ground state.", "The gap in r²SCAN+U may be too narrow, but a U on Mo or W can also open a gap in a crystal that is really a metal.", "r²SCAN+U can choose the wrong magnetic order, or give one to a crystal that really has none.", "With a U, an order of the d orbitals can distort a crystal far more than it really does."], "caution": "The crystal's structure or ground state is in some doubt; see the notes after the results.", "structure": {"cell": {"a": 5.213, "b": 6.393, "c": 6.441, "alpha": 119.61, "beta": 107.75, "gamma": 90.31}, "sites": [["Ca", "2i", 0.1584, 0.7231, 0.4442], ["Mo", "1a", 0, 0, 0], ["Mo", "2i", 0.4926, 0.2627, 0.0075], ["O", "2i", 0.0988, 0.1048, 0.7779], ["O", "2i", 0.0991, 0.6765, 0.7897], ["O", "2i", 0.424, 0.0933, 0.2051], ["O", "2i", 0.438, 0.5913, 0.202]], "relaxed_in": "r²SCAN+U (U = 2.7 eV on Mo)", "starting_structure": "a calculated one from the Open Quantum Materials Database"}, "values": {"static_permittivity": 13.2, "electronic_permittivity": 4.56, "ionic_permittivity": 8.67, "refractive_index": 2.14, "principal_refractive_indices": [1.835, 2.22, 2.319], "birefringence": 0.484, "reflectance_below_the_gap": 0.131, "electronic_polarisability_Å3_per_formula_unit": 22.6, "static_permittivity_tensor": [[16.3, -0.3, -0.78], [-0.3, 13.7, 1.0], [-0.78, 1.0, 9.64]], "electronic_permittivity_tensor": [[4.94, 0.08, -0.01], [0.08, 5.35, 0.17], [-0.01, 0.17, 3.38]], "born_charges_e": [{"site": "Ca", "mean": 2.6, "tensor": [[2.25, -0.04, 0.03], [-0.12, 2.21, 0.14], [-0.04, 0.02, 3.35]]}, {"site": "Mo1", "mean": 4.6, "tensor": [[6.2, -0.19, -2.09], [0.05, 4.95, -0.02], [-0.9, 0.21, 2.65]]}, {"site": "Mo2", "mean": 4.25, "tensor": [[4.64, -0.29, 0.86], [-0.45, 5.75, 0.76], [0.43, 0.4, 2.36]]}, {"site": "O1", "mean": -2.35, "tensor": [[-2.8, -0.58, -0.17], [-0.73, -2.26, 0.37], [-0.23, 0.34, -2.0]]}, {"site": "O2", "mean": -2.37, "tensor": [[-2.94, 0.75, 0.1], [0.87, -2.3, -0.62], [-0.09, -0.53, -1.86]]}, {"site": "O3", "mean": -2.3, "tensor": [[-2.62, 0.13, -0.34], [0.12, -2.69, -0.13], [-0.27, -0.11, -1.59]]}, {"site": "O4", "mean": -2.13, "tensor": [[-1.63, 0.13, 0.57], [0.3, -3.18, -0.51], [0.65, -0.22, -1.58]]}], "infrared_active_frequencies_cm-1": [131, 158, 194, 206, 219, 238, 264, 300, 349, 394, 417, 436, 458, 492, 503, 527, 553, 663], "permittivity_that_each_adds": [0.05, 0.41, 0.11, 0.07, 1.23, 0.66, 1.11, 0.68, 0.59, 0.5, 0.69, 0.99, 0.52, 0.17, 0.43, 0.15, 0.23, 0.11], "other_optical_frequencies_cm-1": [136, 171, 194, 212, 233, 244, 286, 342, 373, 382, 435, 445, 478, 524, 534, 561, 646, 660], "highest_polar_longitudinal_frequency_cm-1": 739}, "ground_state": {"method": "r²SCAN+U", "program": "dft", "energy_above_hull_meV_per_atom": 46, "magnetic_order": "ferrimagnetic", "kind_of_order_is_decided_in_this_method": false}, "notes_on_the_results": {"notes": ["Of the 8.67 that the ions add to the mean permittivity, 1.23 comes from the vibration at 219 cm⁻¹ (kinetic energy 47% O, 39% Ca and 14% Mo), 1.11 from that at 264 cm⁻¹ (42% O, 38% Ca and 19% Mo) and 0.99 from that at 436 cm⁻¹ (88% O and 11% Mo). The lowest vibration that adds 0.1 or more is at 158 cm⁻¹ (81% Mo and 15% O), and adds 0.41. The polar vibrations' mean frequency, weighted by what each adds and taken over inverse squares, is 287 cm⁻¹.", "The lowest optical vibration's kinetic energy is 65% Mo, 19% Ca and 15% O, and the highest one's 94% O.", "The structure's symmetry forbids piezoelectricity.", "For comparison, the crystal was relaxed again and calculated wholly in PBEsol, with a U of 4.38 eV on Mo. Its volume there is 1.2% smaller. Its gap on the k-mesh is then 1.56 eV. That gives a mean electronic permittivity of 4.72 and a static one of 13.2, with the lowest vibration at 130 cm⁻¹. That relaxation, and any run in PBEsol with phonons or Berry phases, count in this record's times, but not in its values.", "The remaining notes are on the crystal's structure and ground state.", "The crystal's relaxation began in space group Cm with 13 atoms in the primitive cell, and didn't keep that symmetry.", "Learned potentials relaxed some other structures of this formula and put them higher, and DFT didn't calculate them, so one may still be lower.", "The magnetic order is undecided, since the lowest states are too close to rank with confidence.", "A U works against bonds between atoms of Mo or W, and favours moments in their place. In this crystal, atoms of Mo or W have moments, and their polyhedra share edges or faces. Not all such neighbours really bond. But if these do, their moments, their couplings and the gap may be false, and a form with shorter bonds may be more stable. An oxide may also seem much more stable than it is: of 36 with such moments, the U lowered the energy above the hull in 28, and by over 100 meV per atom in 11."]}, "run_times": {"this_property": ["r²SCAN+U finite-difference Γ-point phonons with their ground state (13 atoms, 100 k-points, spin-polarised): 5.6 min on 16 vCPUs (AMD EPYC).", "r²SCAN+U single point with Berry-phase polarisation, 40 runs (13 atoms, 150 k-points, spin-polarised): 46 to 70 s each on 16 vCPUs (AMD EPYC), summing to 40 min.", "HSE06 single point (13 atoms, 36 k-points, spin-polarised): 3.1 min on 16 vCPUs (AMD EPYC).", "HSE06 DFPT permittivity and Born charges with their ground state (13 atoms, 36 k-points, further k-points of its own for the field's response, spin-polarised): 4.1 min on 32 vCPUs (AMD EPYC).", "PBEsol+U single point (13 atoms, 64 k-points, spin-polarised): 22 s on 4 vCPUs (AMD EPYC).", "PBEsol+U search for the lowest filling of the orbitals, 2 runs (13 atoms, 3×3×3 k-mesh, spin-polarised, light settings): 8 to 80 s each on 4 vCPUs (AMD EPYC).", "PBEsol+U single point, 3 runs (13 atoms, spin-polarised): from 10 s (36 k-points, light settings) to 18 s (64 k-points) on 4 vCPUs (AMD EPYC), summing to 38 s.", "PBEsol+U relaxation, 2 runs (13 atoms, spin-polarised): 16 s (216 k-points, 2 steps) and 27 s (64 k-points, 10 steps) on 16 vCPUs (AMD EPYC).", "PBEsol+U single point with band energies, 3 runs (13 atoms, 216 k-points, spin-polarised): from 16 s (bands at 36 k-points) to 28 s (bands at 204 k-points) on 16 vCPUs (AMD EPYC), summing to 68 s.", "PBEsol+U DFPT Γ-point phonons, permittivity and Born charges with their ground state (13 atoms, 96 k-points, further k-points of its own for the field's response, spin-polarised): 1.8 min on 16 vCPUs (AMD EPYC).", "Together these used 16 vCPU-hours."]}}